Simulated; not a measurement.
{"material": "amorphous SiO₂/largely crystalline HfO₂ with an oxide layer of 50% Tc and 50% Y, at 3.6×10¹⁴ cations/cm²", "family": "thinner and thicker dipole layers between amorphous silica and largely crystalline hafnia", "design": {"dopant": "Tc", "codopant": "Y", "share": 50, "cations": 4}, "added_cations_1e14_per_cm2": {"Tc": 1.81, "Y": 1.81}, "method": "Learned potentials made this structure. NEP89 quenched the two films, and PET-MAD relaxed them, and then, with every mass set to 25 u, melted the middle of the stack at 5000 K, held it at 3200 K for 4.5 ps, cooled it to 1400 K in 9 ps and then to 100 K, and relaxed it. r²SCAN at 500 eV (PAW, Γ point, dipole correction) then relaxed it for up to 12 steps, towards 0.12 eV/Å. Atoms tagged 0 stayed where the potentials put them, and those tagged 2 moved as one body. The undoped stacks' and crystalline oxides' values were calculated beforehand in the DFT code, with the same PAW files. A threshold shift is the vacuum step of a blank, which is the same stack with a layer of HfO₂, less this stack's. In trials with Tc alone, at eight cations a cell, no chain of bonds joined the silica to the hafnia in 8 of 11 cells. The shift of such a cell is that of two separate faces with the oxide between them, and not of a bonded gate stack. The blank's layer has as many cations as this one. What HSE06 adds to the blank is taken from a blank with eight. No cell was tested for whether bonds still join the silica to the hafnia.", "check_against_measurements": "At this dose the method failed its check. With La, Al and Y, mean shifts from the blank were 0.165 V off, where predicting no shift gives 0.166, though the three came out in the measured order. From the stack with no layer, which wasn't the check's zero, they were 0.05 V off. The measured values were interpolated or scaled from other doses, and the other elements and quantities are unchecked at this one. No measured shift was compared for Tc. Measured with Y alone, in other stacks: −0.14 V for 0.1 nm of its oxide, and −0.22 V for 0.7 nm (Zheng et al., IEEE Transactions on Electron Devices, 2022).", "limits": "There is no silicon channel, gate metal or fixed charge, and the layer was put at the interface by hand. The potentials have no explicit long-range electrostatics. PET-MAD's energies favour large dipoles more than r²SCAN's do, so it probably exaggerates differences between layers. The slab's free faces can set its gap. The melt's height is fixed by an assumed volume for each oxide, which the added thickness mostly repeats.", "note": "This is one small glass. Its step scatters from glass to glass by 0.6 to 1.2 V, depending on the layer, so only the mean of many is a prediction. A state's shares are as the DFT code divides it among the atoms, and another division would give other shares.", "zero_of_the_shifts": "The blank only adds HfO₂ to HfO₂, which should shift nothing, yet its vacuum step lies 0.21 ± 0.05 V from that of the stack with no layer, for an unknown cause. So the zero of these shifts is unsure by about that much, and those from the blank were mostly more negative than the measured ones.", "threshold_shift_of_all_cells_V": {"mean": -0.266, "standard_error": 0.083, "cells": 114, "mean_from_the_stack_with_no_layer": -0.044}, "r2SCAN": {"vacuum_step_hafnia_less_silica_eV": -1.377, "slab_gap_eV": 1.817, "highest_filled_state_shares": {"O": 0.94, "Si": 0.0, "Hf": 0.06, "Y": 0.01, "Tc": 0.0}, "lowest_empty_state_shares": {"O": 0.49, "Si": 0.0, "Hf": 0.02, "Y": 0.0, "Tc": 0.49}, "threshold_shift_V": 0.419, "largest_force_left_eV_per_angstrom": 0.067, "dopants": {"Tc": {"effective_coordination_number": 4.04, "oxygen_bond_angstrom": 1.742, "share_of_its_oxygens_on_Si": 0.0, "share_of_its_oxygens_on_Hf": 0.67}, "Y": {"effective_coordination_number": 6.35, "oxygen_bond_angstrom": 2.293, "share_of_its_oxygens_on_Si": 0.0, "share_of_its_oxygens_on_Hf": 0.93}}, "Si_O_Si_bridges": 47, "oxygens_on_one_Si": 2, "O_O_bonds": 0}, "structure_from_the_learned_potentials": {"cell_angstrom": [10.5, 10.5, 29.0], "elements": "O O O Si O O Si Si O O O O O O Si O O Si Si O O O Si O O Si Si Si Si O O O Si Si O O O O O O O O O Si O Si O O O O O O Si Si Si O Si O Si O Si O O Si O Si Si O O O O O O O Hf O O O Hf O O O Hf O O O O Hf Hf Hf O Hf Hf Hf O Hf Hf O Hf O Hf Hf O O O Hf Hf O O O O O Hf O O O Hf O O O Hf Hf O Hf O Hf Hf O O O O O O O O O Hf O O O O O O O O O Y O O Tc O O O Y O Tc O O", "tags": "00101011101100111000011000001111010101111000110011001100011111110000110021212221121112122211212111211121221221111212221222212111111222112222121211111111111111", "positions_angstrom": [[1.993, 1.491, 8.975], [4.124, 2.274, 7.578], [1.887, 9.255, 12.414], [9.264, 4.665, 6.054], [8.643, 8.966, 10.148], [5.684, 2.677, 5.547], [4.788, 10.078, 9.62], [3.877, 4.099, 11.196], [8.088, 1.018, 10.262], [8.797, 4.752, 7.608], [7.387, 8.434, 12.377], [0.997, 5.717, 9.769], [2.145, 7.383, 8.038], [10.11, 0.345, 8.73], [6.455, 5.453, 10.583], [9.969, 8.315, 12.713], [3.606, 3.595, 9.704], [0.971, 0.713, 7.968], [4.201, 2.12, 5.972], [4.209, 0.537, 5.61], [8.827, 8.846, 6.064], [4.545, 2.93, 12.077], [8.684, 10.362, 9.305], [0.707, 1.694, 6.685], [6.186, 9.282, 6.043], [2.077, 8.446, 6.806], [9.853, 7.606, 6.373], [4.667, 9.713, 6.431], [4.955, 1.404, 11.796], [4.378, 8.341, 12.809], [7.59, 4.959, 11.638], [6.582, 4.591, 9.21], [0.854, 7.152, 9.003], [8.863, 3.977, 11.4], [7.365, 2.613, 7.678], [4.946, 5.324, 11.156], [4.688, 10.034, 8.02], [3.573, 9.334, 10.409], [1.362, 6.689, 12.217], [0.733, 8.233, 10.233], [3.931, 0.398, 12.538], [10.065, 7.369, 8.0], [2.804, 2.816, 5.399], [7.881, 3.848, 8.595], [4.857, 1.107, 10.188], [8.0, 1.252, 11.865], [1.689, 9.894, 7.41], [1.978, 3.761, 7.676], [10.271, 4.616, 11.811], [6.823, 6.964, 10.208], [3.549, 8.567, 6.13], [7.71, 10.076, 8.067], [3.455, 9.416, 12.045], [1.133, 5.348, 11.364], [2.926, 2.761, 8.545], [8.186, 3.61, 5.381], [1.425, 3.113, 6.291], [6.11, 9.399, 10.221], [8.668, 9.154, 13.134], [8.905, 0.15, 12.575], [7.237, 8.404, 10.753], [8.626, 2.667, 12.295], [6.457, 1.16, 12.341], [0.824, 8.169, 11.869], [9.304, 6.249, 5.637], [7.235, 2.443, 6.055], [7.643, 9.903, 6.456], [7.726, 0.898, 5.765], [8.876, 3.541, 9.834], [2.418, 4.461, 11.76], [0.268, 4.088, 5.72], [0.856, 7.983, 5.822], [8.284, 4.808, 23.567], [8.849, 9.722, 17.603], [1.74, 3.055, 23.191], [6.219, 8.434, 16.076], [8.282, 1.308, 23.562], [0.268, 10.056, 21.805], [9.655, 8.305, 22.092], [1.716, 1.537, 19.653], [5.756, 0.774, 15.977], [0.266, 3.057, 21.804], [2.135, 9.765, 16.356], [6.21, 3.817, 16.1], [9.498, 4.77, 19.932], [2.991, 10.063, 21.608], [9.47, 8.405, 19.897], [1.74, 10.056, 23.193], [1.741, 6.554, 23.186], [6.991, 6.555, 23.194], [3.999, 3.069, 17.739], [2.967, 3.08, 19.526], [4.406, 8.308, 22.089], [2.714, 10.378, 19.557], [3.035, 8.308, 23.559], [8.073, 9.932, 19.479], [8.093, 6.441, 19.5], [4.319, 1.304, 19.88], [6.987, 3.055, 23.191], [6.438, 10.27, 18.296], [5.218, 1.395, 17.75], [8.107, 3.231, 19.498], [0.592, 1.307, 23.619], [8.326, 9.295, 14.676], [3.035, 4.805, 23.557], [9.654, 1.306, 22.092], [7.364, 10.104, 16.198], [5.843, 8.31, 23.619], [5.516, 3.055, 21.801], [3.478, 8.506, 15.693], [8.89, 1.279, 19.904], [3.484, 3.22, 15.081], [4.123, 4.814, 16.437], [2.993, 6.557, 21.603], [8.18, 1.678, 15.681], [5.519, 6.558, 21.805], [4.402, 1.305, 22.091], [0.594, 4.809, 23.617], [1.337, 6.971, 18.439], [8.242, 10.056, 21.608], [6.99, 10.056, 23.191], [9.652, 4.806, 22.092], [8.285, 8.306, 23.565], [2.966, 6.342, 19.478], [0.594, 8.303, 23.618], [10.373, 8.286, 17.852], [4.917, 7.81, 14.636], [6.92, 2.362, 18.131], [0.586, 8.647, 16.044], [1.745, 4.629, 19.396], [1.326, 9.705, 18.267], [8.241, 6.556, 21.609], [0.269, 6.555, 21.797], [5.842, 4.806, 23.616], [1.983, 1.05, 15.438], [9.196, 6.596, 17.799], [4.406, 4.806, 22.087], [5.84, 1.305, 23.618], [2.988, 3.052, 21.604], [3.033, 1.308, 23.567], [4.158, 4.763, 20.066], [8.238, 3.06, 21.607], [3.774, 8.313, 19.855], [5.521, 10.057, 21.798], [8.94, 3.724, 17.557], [6.954, 4.879, 19.384], [0.356, 5.01, 17.85], [8.591, 4.249, 15.013], [4.762, 5.931, 14.938], [7.86, 3.297, 16.179], [4.196, 6.316, 17.826], [0.778, 3.334, 14.374], [3.748, 10.298, 17.766], [5.164, 8.383, 18.084], [6.882, 8.04, 19.408], [1.831, 2.849, 15.57], [2.139, 4.82, 16.361], [0.992, 2.822, 17.114]]}, "structure_after_r2SCAN": {"cell_angstrom": [10.5, 10.5, 29.0], "elements": "O O O Si O O Si Si O O O O O O Si O O Si Si O O O Si O O Si Si Si Si O O O Si Si O O O O O O O O O Si O Si O O O O O O Si Si Si O Si O Si O Si O O Si O Si Si O O O O O O O Hf O O O Hf O O O Hf O O O O Hf Hf Hf O Hf Hf Hf O Hf Hf O Hf O Hf Hf O O O Hf Hf O O O O O Hf O O O Hf O O O Hf Hf O Hf O Hf Hf O O O O O O O O O Hf O O O O O O O O O Y O O Tc O O O Y O Tc O O", "tags": "00101011101100111000011000001111010101111000110011001100011111110000110021212221121112122211212111211121221221111212221222212111111222112222121211111111111111", "positions_angstrom": [[1.993, 1.491, 8.975], [4.124, 2.274, 7.578], [1.844, 9.294, 12.386], [9.264, 4.665, 6.054], [8.637, 8.925, 10.113], [5.684, 2.677, 5.547], [4.77, 10.068, 9.62], [3.835, 4.074, 11.219], [8.114, 0.971, 10.301], [8.797, 4.752, 7.608], [7.341, 8.385, 12.309], [0.987, 5.725, 9.777], [2.145, 7.383, 8.038], [10.11, 0.345, 8.73], [6.43, 5.42, 10.577], [9.93, 8.315, 12.67], [3.585, 3.588, 9.719], [0.971, 0.713, 7.968], [4.201, 2.12, 5.972], [4.209, 0.537, 5.61], [8.827, 8.846, 6.064], [4.436, 2.879, 12.11], [8.689, 10.342, 9.304], [0.707, 1.694, 6.685], [6.186, 9.282, 6.043], [2.077, 8.446, 6.806], [9.853, 7.606, 6.373], [4.667, 9.713, 6.431], [4.925, 1.38, 11.811], [4.221, 8.188, 12.83], [7.558, 4.918, 11.636], [6.566, 4.562, 9.207], [0.854, 7.152, 9.003], [8.856, 3.965, 11.4], [7.365, 2.613, 7.678], [4.933, 5.279, 11.181], [4.688, 10.034, 8.02], [3.576, 9.294, 10.417], [1.356, 6.719, 12.216], [0.728, 8.246, 10.215], [3.99, 0.3, 12.56], [10.065, 7.369, 8.0], [2.804, 2.816, 5.399], [7.881, 3.848, 8.595], [4.825, 1.09, 10.202], [7.994, 1.235, 11.896], [1.689, 9.894, 7.41], [1.978, 3.761, 7.676], [10.23, 4.672, 11.82], [6.789, 6.926, 10.173], [3.549, 8.567, 6.13], [7.71, 10.076, 8.067], [3.432, 9.359, 12.052], [1.11, 5.372, 11.375], [2.926, 2.761, 8.545], [8.186, 3.61, 5.381], [1.425, 3.113, 6.291], [6.105, 9.388, 10.185], [8.589, 9.071, 13.124], [8.798, 0.113, 12.693], [7.218, 8.373, 10.694], [8.67, 2.639, 12.28], [6.443, 1.233, 12.333], [0.796, 8.189, 11.848], [9.304, 6.249, 5.637], [7.235, 2.443, 6.055], [7.643, 9.903, 6.456], [7.726, 0.898, 5.765], [8.875, 3.538, 9.832], [2.384, 4.474, 11.775], [0.268, 4.088, 5.72], [0.856, 7.983, 5.822], [7.937, 4.246, 23.491], [8.544, 9.188, 17.551], [1.392, 2.493, 23.115], [5.993, 7.919, 15.955], [7.934, 0.746, 23.486], [-0.079, 9.494, 21.729], [9.307, 7.743, 22.016], [1.395, 0.981, 19.55], [5.418, 0.229, 15.909], [-0.081, 2.495, 21.728], [1.835, 9.219, 16.31], [5.836, 3.346, 16.05], [9.171, 4.21, 19.849], [2.644, 9.501, 21.532], [9.129, 7.83, 19.828], [1.393, 9.494, 23.117], [1.393, 5.992, 23.11], [6.644, 5.993, 23.118], [3.622, 2.519, 17.614], [2.642, 2.532, 19.439], [4.059, 7.746, 22.013], [2.394, 9.828, 19.486], [2.687, 7.746, 23.483], [7.733, 9.364, 19.405], [7.767, 5.891, 19.423], [3.994, 0.766, 19.802], [6.64, 2.493, 23.115], [6.109, 9.747, 18.229], [4.876, 0.866, 17.666], [7.776, 2.679, 19.419], [0.244, 0.745, 23.543], [8.2, 9.025, 14.658], [2.688, 4.243, 23.481], [9.307, 0.744, 22.016], [7.075, 9.629, 16.147], [5.496, 7.747, 23.543], [5.169, 2.493, 21.725], [3.246, 7.975, 15.722], [8.535, 0.718, 19.83], [3.16, 2.71, 14.925], [3.776, 4.292, 16.294], [2.646, 5.995, 21.527], [7.815, 1.218, 15.587], [5.172, 5.995, 21.729], [4.054, 0.743, 22.015], [0.246, 4.246, 23.541], [1.005, 6.408, 18.353], [7.895, 9.494, 21.532], [6.642, 9.494, 23.115], [9.305, 4.244, 22.016], [7.938, 7.744, 23.489], [2.639, 5.786, 19.388], [0.246, 7.741, 23.542], [10.051, 7.731, 17.762], [4.64, 7.347, 14.574], [6.589, 1.841, 18.014], [0.306, 8.082, 15.972], [1.427, 4.068, 19.259], [1.016, 9.126, 18.206], [7.894, 5.994, 21.533], [-0.078, 5.993, 21.721], [5.495, 4.244, 23.54], [1.711, 0.508, 15.411], [8.864, 6.052, 17.709], [4.058, 4.244, 22.011], [5.493, 0.743, 23.542], [2.64, 2.489, 21.528], [2.686, 0.745, 23.491], [3.82, 4.205, 19.984], [7.891, 2.497, 21.531], [3.461, 7.754, 19.764], [5.174, 9.495, 21.722], [8.585, 3.206, 17.492], [6.63, 4.323, 19.336], [0.014, 4.458, 17.738], [8.228, 3.807, 14.978], [4.402, 5.459, 14.817], [7.493, 2.825, 16.114], [3.849, 5.758, 17.725], [0.487, 2.679, 14.17], [3.428, 9.759, 17.704], [4.822, 7.843, 17.957], [6.545, 7.474, 19.277], [1.507, 2.326, 15.436], [1.783, 4.27, 16.194], [0.555, 2.319, 16.918]]}, "run_times": ["melt and quench of 2 cells with the learned potential PET-MAD, 64 runs (158 atoms): 2,080 to 5,128 s each on 4 vCPUs (AMD EPYC, Intel Xeon).", "r²SCAN relaxation, 128 runs (158 atoms): 125 to 677 s each on 16 vCPUs (AMD EPYC, Intel Xeon).", "HSE06 single point, 3 runs (158 atoms): 720 to 1,061 s each on 16 vCPUs (AMD EPYC)."]}